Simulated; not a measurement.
{"formula": "Sc2CuAg3", "space_group": "P4mm", "property": "Bader charges", "method": {"name": "r²SCAN, with Bader's analysis of the density", "program": "our DFT code", "known_error": "In our tests on over 100 crystals, our DFT code's and VASP's mean charges of an element differed by 0.01 e in the median, and by about 0.3 e at most, in perchlorates, where our DFT code's match a calculation with all the electrons."}, "notes": ["Sites are numbered by element in the order of the structure's list, and are given only where an element's atoms differ by 0.05 e or more.", "A Bader charge is not an oxidation state: in a salt it's usually smaller, and in an alloy it also counts how the atoms share the space.", "Our own script averages the atoms' charges, and gives any maximum of the density on a bond between two like atoms of a non-metal or metalloid to those atoms.", "Electrons between the atoms, as in an electride, count as an atom's unless the density has a maximum there."], "structure": {"cell": {"a": 3.468, "c": 8.804}, "sites": [["Sc", "1a", 0, 0, 0], ["Sc", "1b", 0.5, 0.5, 0.4837], ["Cu", "1a", 0, 0, 0.3285], ["Ag", "1a", 0, 0, 0.6549], ["Ag", "1b", 0.5, 0.5, 0.17], ["Ag", "1b", 0.5, 0.5, 0.827]], "relaxed_in": "r²SCAN", "starting_structure": "a calculated one from the Open Quantum Materials Database"}, "values": {"mean_charges_e": {"Sc": 1.57, "Cu": -0.68, "Ag": -0.82}, "charges_of_unlike_sites_e": {"Ag1": -0.78, "Ag2": -0.89, "Ag3": -0.79}, "mean_basin_volumes_Å3": {"Sc": 11.2, "Cu": 18.1, "Ag": 21.8}}, "ground_state": {"method": "r²SCAN", "program": "our DFT code", "energy_above_hull_meV_per_atom": 20, "magnetic_order": "none"}, "run_times": {"this_property": ["Our DFT code, r²SCAN single point with Bader charges (6 atoms, 784 k-points): 34 s on 4 vCPUs (AMD EPYC)."]}}